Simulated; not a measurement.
{"formula": "Cu2PdAsSe4", "space_group": "I-4", "property": "orbital make-up of the electronic states", "method": {"name": "r²SCAN, with Löwdin's projections of the states", "program": "our DFT code", "known_error": "In our tests on 61 crystals, our DFT code and VASP agreed within 0.05 eV on a centre and 1 point on a share nine times in ten, but another choice of orbitals often changes a share by 10 to 60% of itself, and typically moves a centre by 0.1 eV, or by 0.3 for an early metal's d and 0.7 for a metal's p."}, "notes": ["Our DFT code projects the states on free atoms' orbitals, made orthogonal by Löwdin's method, and our own script averages over energy, so counts and shares are approximate.", "A shell's centre is the mean energy of the middle 80% of its filled states, over all its element's atoms, and its marks are the means around their 10% and 90% points. Its count includes its share of the bonds, so a formally empty shell has one too.", "Energies are from the Fermi level, and states are counted down to −12 eV, or −17 for As 4s, As 4p and Se 4p. A shell may have gaps between its marks, so its centre is a mean and needn't be a level. Weight in a distant band can pull a mark far out, and the centre too.", "Densities of states are of both spins, and are converged to about 5%, except beside narrow peaks and in dips. Those at the Fermi level are averaged over about 0.1 eV, so beside a steep edge they take in its tail.", "The rest of the states lies in shells that aren't named, such as most elements' outer s, or in no orbital, as between the atoms. Most metals' empty p shells aren't projected on, so their neighbours' counts and shares take in part of that weight.", "These states are calculated without spin–orbit coupling, which would split Se 4p."], "structure": {"cell": {"a": 5.522, "c": 11.59}, "sites": [["Cu", "2a", 0, 0, 0], ["Cu", "2c", 0, 0.5, 0.25], ["Pd", "2b", 0, 0, 0.5], ["As", "2d", 0, 0.5, 0.75], ["Se", "8g", 0.2372, 0.2519, 0.1238]], "relaxed_in": "r²SCAN", "starting_structure": "a calculated one from the Alexandria database"}, "values": {"filled_shells": {"Cu 3d": {"electrons_per_atom": 9.7, "centre_eV": -2.56, "lower_mark_eV": -4.2, "upper_mark_eV": -1.4}, "Pd 4d": {"electrons_per_atom": 9.1, "centre_eV": -2.65, "lower_mark_eV": -4.7, "upper_mark_eV": -0.7}, "As 4s": {"electrons_per_atom": 1.8, "centre_eV": -11.76, "lower_mark_eV": -15.3, "upper_mark_eV": -5.0}, "As 4p": {"electrons_per_atom": 2.8, "centre_eV": null, "lower_mark_eV": null, "upper_mark_eV": -1.6}, "Se 4p": {"electrons_per_atom": 4.5, "centre_eV": -3.91, "lower_mark_eV": -5.9, "upper_mark_eV": -0.7}}, "states_at_the_fermi_level_per_eV_per_atom": 0.59, "mean_states_per_eV_per_atom_in_ranges_from_the_fermi_level": {"−1.5 to 0 eV": 0.71, "−0.3 to 0 eV": 0.68, "0 to 0.3 eV": 0.41, "0 to 1.5 eV": 0.25}, "shares_at_the_fermi_level_percent": {"Se 4p": 54, "Pd 4d": 22, "Cu 3d": 15, "As 4p": 3, "As 4s": 2, "the rest": 5}, "states_at_the_fermi_level_per_eV_per_atom_of_its_element": {"Cu 3d": 0.36, "Pd 4d": 1.02, "As 4s": 0.09, "As 4p": 0.13, "Se 4p": 0.63}}, "ground_state": {"method": "r²SCAN", "program": "our DFT code", "energy_above_hull_meV_per_atom": 123, "magnetic_order": "none"}, "notes_on_the_results": {"notes": ["Part of As 4p lies far down, among the s bands, which pull its lower mark down to −11.8 eV, and can pull its centre too, which comes out at −5.22 eV, so neither is given as a value.", "Within 1.5 eV of the Fermi level the density of states, per eV and atom and averaged over about 0.1 eV, is highest (1.06) at −1.40 eV. It stays above half of that from −2.93 to +0.03 eV, which reaches beyond those 1.5 eV. Unaveraged, it is under 0.002, as in a gap or a very light band, from about +0.88 to +1.38 eV."]}, "run_times": {"this_property": ["Our DFT code, r²SCAN single point with density of states (8 atoms, 7×7×7 k-mesh, 13×13×13 k-mesh for the density of states): 69 s on 16 vCPUs (Intel Xeon)."]}}